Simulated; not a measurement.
{"material": "amorphous InGaZnO₄", "defect": "Te in place of In", "method": "These results are calculated by density functional theory, in the hybrid HSE06 unless a key names another functional. The film is modelled by 6 periodic cells, with no surface, which were chosen from 8 for a low energy and a wide gap. First the learned potential PET-MAD-S 1.6 quenched them from the melt at about 60 K/ps, with springs to keep hot anions from pairing. r²SCAN then aged each by keeping whichever of over 100 local disturbances lowered it, and r²SCAN+rVV10 relaxed it to zero stress. Plain r²SCAN then relaxed its atoms once more. Each site is a random In atom of a cell. The film only relaxes about the defect, and isn't melted or annealed with it, so an impurity that was there during growth may be bonded otherwise. Our plane-wave PAW DFT code relaxed each charge at fixed volume and spin, first in r²SCAN (500 eV) from distorted starts and from the neighbouring charges' structures, and then in HSE06 (450 eV) from the best of those, at the k-point (¼, ¼, ¼), with Γ too for the band edges. Spin–orbit coupling and zero-point motion are left out. Charged cells have Kumagai and Oba's correction, and vertical levels that of Gake et al., both in our own code, with the film's dielectric constants from perturbation theory in r²SCAN, at Γ in one to three of its cells.", "known_error": "In our tests, mostly on vacancies, H and main-group guests in oxides and nitrides, a site's thermodynamic level in HSE06 moved by 0.05 eV in VASP at the same structures (root mean square), by 0.2 in a cell four times as large, and by 0.2 with 60% more starts, which moved a mean of six sites by 0.1. Most hardly moved, and a few by 1 eV or more. Those starts moved HSE06's vertical levels by 0.4 eV, and formation energies in both HSE06 and r²SCAN by 0.2, apart from two sites in Si₃N₄. Where we compared them, HSE06's gaps of such cells lay from about 1.5 eV under measured ones (SiO₂ and AlN) to about 1 over (Nb₂O₅), so whether a level near an edge is in a real film's gap isn't settled.", "check_against_measurements": "In HSE06, eleven vertical levels in amorphous oxides were 0.9 eV from measured absorption, photoemission and detrapping energies (root mean square), which misses our bar of 0.6, though an absorption also has the attraction that these leave out. The error in a change was 1.2 eV, against 2.1 for predicting none. HSE06's thermodynamic levels in two silicate glasses failed against redox potentials in melts: under 80% of pairs were in order, and changes were worse than predicting none. A melt compensates each charge and these cells don't, and the errors follow the defect's charge, by about 1 eV for each unit.", "definitions": "A level is the Fermi level at which two relaxed charges are equal in energy, whatever barrier lies between them. A vertical level keeps the atoms of its first charge, and has no attraction between electron and hole. Each method's edges are its own highest filled and lowest empty levels of the same cell with nothing added. They can be tail states, and they and the film's own traps can lie on the miscoordinated atoms that a fast quench leaves. U is the level at which a charge gains an electron less that at which it loses one. It is given only at sites where every carrier is on or beside the defect, and the spin on the Te changes in both steps with no bond between anions made or broken, so its mean needn't be the difference of the mean levels. A carrier counts as spread if under about half of it lies in a sphere of 15 atoms' volume. So small a cell can't hold a shallow, hydrogen-like state. A state with no unpaired electron is spin-restricted. Each method has its own state of each charge, which is the lowest that it found, except that one with a spread carrier has to be 0.7 eV lower to count, and one with a carrier trapped elsewhere 0.5 eV. Charges that weren't tried can be lower, as the film itself can trap further carriers. A bond is any contact within 0.45 Å of the covalent radii's sum that no third atom bridges at over 80°. Formation energies have the Fermi level at the method's own valence edge, and exchange atoms with trigonal Te and tetragonal In. They leave out what the glass itself gained, where undoing the defect shows a gain. If the Te held all the change, its formal valence would be the charge plus 3. An atom's spin or share is that in its Voronoi cell.", "charges_tried": ["+3", "+2", "+1", "0"], "site": "6 of 6", "place_angstrom": [9.42, 7.43, 0.89], "bonds_of_the_In_that_was_there_in_r2scan": "O at 2.06, O at 2.13, O at 2.17, O at 2.26, O at 2.29, O at 2.30 Å", "the_host_cells_atoms_by_number_of_bonds_in_r2scan": {"Ga": {"4": 10, "5": 4, "6": 1}, "In": {"5": 8, "6": 7}, "O": {"3": 29, "4": 31}, "Zn": {"3": 1, "4": 10, "5": 4}}, "structure_before_relaxing_made_from_the_r2scan_host": {"lattice_angstrom": [[10.852, 0.009, 0.116], [0.005, 11.096, 0.023], [0.115, 0.02, 10.898]], "positions_angstrom": {"Ga1": [1.98, 8.16, 0.97], "Ga2": [5.51, 4.21, 3.62], "Ga3": [10.78, 1.68, 2.45], "Ga4": [3.16, 4.22, 8.77], "Ga5": [2.85, 0.72, 4.8], "Ga6": [7.01, 8.14, 6.9], "Ga7": [9.15, 3.21, 10.74], "Ga8": [-0.01, 5.17, 2.72], "Ga9": [3.76, 7.09, 9.47], "Ga10": [5.55, 5.18, 7.57], "Ga11": [4.86, 7.73, 2.02], "Ga12": [4.9, 6.99, 5.09], "Ga13": [1.64, 10.48, 9.37], "Ga14": [3.97, 1.52, 7.95], "Ga15": [0.06, 2.41, 5.04], "In16": [0.74, 5.44, 10.12], "In17": [9.33, 0.13, 10.84], "In18": [3.83, 9.48, 6.91], "In19": [6.89, 8.58, 10.39], "In20": [1.81, 6.89, 6.87], "In21": [9.7, 8.4, 8.48], "In22": [0.25, 2.29, 8.01], "In23": [10.63, 9.72, 3.07], "In24": [7.03, 9.74, 2.78], "In25": [8.84, 0.07, 5.67], "In26": [7.78, 1.88, 2.81], "In27": [2.65, 11.22, 1.82], "In28": [6.36, 1.34, 10.68], "In29": [6.59, 5.05, 0.94], "O30": [7.24, 0.03, 4.24], "O31": [2.4, 2.44, 8.46], "O32": [6.36, 2.83, 1.26], "O33": [9.89, 6.07, 4.13], "O34": [5.69, 9.21, 1.35], "O35": [6.45, 10.56, 9.72], "O36": [4.61, 5.48, 9.2], "O37": [4.25, 0.77, 0.54], "O38": [7.52, 0.29, 1.38], "O39": [4.84, 8.38, 10.06], "O40": [3.23, 7.75, 5.34], "O41": [2.32, 6.85, 10.66], "O42": [8.4, 1.73, 9.76], "O43": [2.53, 4.11, 10.57], "O44": [-0.14, 0.96, 6.41], "O45": [4.26, 1.05, 6.19], "O46": [8.71, 8.5, 2.8], "O47": [10.74, 3.49, 9.83], "O48": [7.59, 7.55, 8.59], "O49": [2.96, 8.03, 8.11], "O50": [9.97, 6.67, 9.68], "O51": [7.92, 4.44, 10.33], "O52": [2.38, 10.36, 5.8], "O53": [7.41, 1.24, 6.77], "O54": [4.79, 6.08, 1.21], "O55": [9.07, 9.21, 10.45], "O56": [1.63, 5.49, 5.31], "O57": [1.62, 2.02, 1.53], "O58": [10.26, 9.62, 5.09], "O59": [10.41, 0.04, 1.59], "O60": [4.02, 0.57, 3.37], "O61": [1.85, 5.41, 2.53], "O62": [0.33, 8.14, 1.71], "O63": [2.05, 2.44, 4.96], "O64": [2.31, 9.88, 11.06], "O65": [9.35, 2.55, 1.52], "O66": [4.03, 3.65, 2.54], "O67": [5.84, 9.59, 6.77], "O68": [3.09, 8.12, 2.42], "O69": [3.36, 10.88, 8.65], "O70": [6.24, 2.58, 4.07], "O71": [5.53, 6.85, 6.8], "O72": [7.85, 7.39, 5.49], "O73": [10.42, 3.55, 6.54], "O74": [10.58, 7.14, 6.85], "O75": [5.79, 7.75, 3.66], "O76": [4.19, 3.95, 7.16], "O77": [1.3, 11.23, 3.43], "O78": [8.48, 9.68, 7.24], "O79": [10.24, 5.44, 1.14], "O80": [9.61, 1.44, 4.08], "O81": [7.25, 4.56, 7.67], "O82": [7.41, 6.98, 0.69], "O83": [0.5, 0.83, 9.68], "O84": [4.46, 5.23, 4.71], "O85": [0.61, 9.52, 8.22], "O86": [7.01, 5.08, 3.0], "O87": [1.76, 5.32, 8.25], "O88": [5.48, 2.07, 8.86], "O89": [0.21, 3.41, 3.37], "Zn90": [6.93, 10.81, 7.91], "Zn91": [4.45, 10.25, 10.31], "Zn92": [3.23, 5.01, 1.14], "Zn93": [7.74, 6.73, 3.68], "Zn94": [10.51, 5.32, 5.87], "Zn95": [1.59, 2.38, 10.54], "Zn96": [7.19, 2.69, 8.01], "Zn97": [9.67, 7.8, 5.23], "Zn98": [2.2, 3.36, 3.05], "Zn99": [2.99, 4.13, 5.66], "Zn100": [5.96, 1.13, 5.34], "Zn101": [0.63, 10.22, 6.4], "Zn102": [4.82, 1.91, 2.2], "Zn103": [8.26, 5.74, 8.96], "Zn104": [2.43, 6.71, 3.83], "Te105": [9.42, 7.43, 0.89]}}, "gap_in_hse06_ev": 2.77, "gap_in_r2scan_ev": 1.54, "levels": [{"charges": "+3/+2", "above_valence_edge_in_hse06_ev": 2.17, "below_conduction_edge_in_hse06_ev": 0.6, "above_valence_edge_in_r2scan_ev": 1.12}, {"charges": "+2/+1", "above_valence_edge_in_hse06_ev": 1.03, "below_conduction_edge_in_hse06_ev": 1.74, "above_valence_edge_in_r2scan_ev": 0.18}, {"charges": "+1/0", "above_valence_edge_in_hse06_ev": 3.66, "below_conduction_edge_in_hse06_ev": -0.89, "above_valence_edge_in_r2scan_ev": 2.65, "notes_on_hse06": ["Here it lies above the conduction edge, so charge 0 is at best metastable."]}, {"charges": "+3/+1", "above_valence_edge_in_hse06_ev": 1.6, "below_conduction_edge_in_hse06_ev": 1.17, "above_valence_edge_in_r2scan_ev": 0.65}], "vertical_levels": [{"from_charge": "+2", "to_charge": "+3", "above_valence_edge_in_hse06_ev": 0.7, "below_conduction_edge_in_hse06_ev": 2.06}, {"from_charge": "+2", "to_charge": "+1", "above_valence_edge_in_hse06_ev": 2.55, "below_conduction_edge_in_hse06_ev": 0.22}, {"from_charge": "+1", "to_charge": "+2", "above_valence_edge_in_hse06_ev": -0.24, "below_conduction_edge_in_hse06_ev": 3.01, "notes_on_hse06": ["Here it lies within the valence band."]}, {"from_charge": "0", "to_charge": "+1", "above_valence_edge_in_hse06_ev": 1.59, "below_conduction_edge_in_hse06_ev": 1.18}], "u_by_charge_in_hse06_ev": {"+2": -1.14, "+1": 2.63}, "states_in_hse06": [{"charge": "+3", "unpaired_electrons": 0, "lowest_of_the_charges_tried_at_fermi_levels": "below 1.60 eV", "formation_energy_in_r2scan_ev": -0.38, "correction_included_in_hse06_ev": 1.51, "bonds_of_the_added_Te": "O at 1.89, O at 1.90, O at 1.94, O at 1.94, O at 1.95, O at 2.00 Å", "unpaired_electrons_tried_in_either_method": [0], "starts": {"HSE06": 1, "r²SCAN": 11}, "largest_force_ev_per_angstrom": 0.034, "relaxed_positions_of_atoms_that_moved_over_0.15_angstrom": {"Ga1": [2.03, 8.19, 0.8], "Ga2": [5.54, 4.14, 3.82], "Ga3": [10.7, 1.85, 2.39], "Ga5": [2.82, 0.56, 4.75], "Ga8": [-0.07, 5.22, 2.91], "Ga9": [3.82, 7.11, 9.29], "Ga10": [5.32, 5.14, 7.08], "In16": [0.87, 5.47, 10.01], "In18": [3.87, 9.66, 7.03], "In20": [1.9, 6.89, 6.74], "In29": [6.69, 4.99, 1.05], "O33": [9.84, 6.06, 4.36], "O36": [4.58, 5.49, 8.88], "O39": [4.86, 8.43, 9.91], "O40": [3.19, 7.6, 5.16], "O41": [2.43, 6.85, 10.55], "O46": [8.85, 8.51, 2.53], "O50": [10.31, 7.02, 10.14], "O52": [2.38, 10.21, 5.79], "O54": [4.93, 6.08, 1.1], "O55": [9.1, 9.16, 10.67], "O61": [1.72, 5.43, 2.42], "O62": [0.29, 8.26, 1.47], "O63": [1.95, 2.28, 4.91], "O65": [9.26, 2.7, 1.52], "O66": [4.02, 3.79, 2.73], "O68": [3.07, 8.04, 2.28], "O71": [5.53, 7.02, 6.82], "O72": [7.85, 7.58, 5.46], "O74": [10.63, 7.09, 7.0], "O76": [4.05, 3.67, 7.13], "O77": [1.51, 10.99, 3.39], "O79": [9.88, 5.82, 1.51], "O81": [7.03, 4.52, 7.38], "O82": [7.66, 7.01, 0.64], "O84": [4.88, 5.19, 5.14], "Zn93": [7.8, 6.34, 4.08], "Zn94": [10.55, 5.26, 6.07], "Zn96": [6.97, 2.68, 7.74], "Zn97": [9.72, 7.81, 5.4], "Zn99": [2.71, 3.9, 5.79], "Zn100": [5.89, 0.93, 5.27], "Zn103": [7.65, 5.62, 8.78]}}, {"charge": "+2", "unpaired_electrons": 1, "carriers": "on or beside the defect", "formation_energy_in_r2scan_ev": 0.73, "correction_included_in_hse06_ev": 0.74, "bonds_of_the_added_Te": "O at 1.92, O at 1.98, O at 2.00, O at 2.14, O at 2.14, O at 2.16 Å", "atoms_with_most_spin": [{"atom": "Te105", "spin": 0.2}, {"atom": "O46", "spin": 0.16, "from_the_added_atom_angstrom": 2.1, "bonds": "In at 2.12, Te at 2.14, In at 2.39 Å"}, {"atom": "O62", "spin": 0.14, "from_the_added_atom_angstrom": 2.1, "bonds": "Ga at 1.84, In at 2.11, Te at 2.14 Å"}], "unpaired_electrons_tried_in_either_method": [1], "starts": {"HSE06": 1, "r²SCAN": 12}, "largest_force_ev_per_angstrom": 0.023, "relaxed_positions_of_atoms_that_moved_over_0.15_angstrom": {"Ga2": [5.57, 4.17, 3.8], "Ga10": [5.32, 5.11, 7.14], "In18": [3.84, 9.61, 7.0], "O34": [5.82, 9.08, 1.33], "O36": [4.55, 5.48, 8.92], "O40": [3.19, 7.63, 5.22], "O50": [10.29, 7.02, 10.02], "O54": [4.92, 6.07, 1.09], "O66": [4.05, 3.77, 2.71], "O76": [4.03, 3.67, 7.17], "O77": [1.45, 11.09, 3.4], "O79": [10.11, 5.65, 1.27], "O81": [7.02, 4.49, 7.42], "O82": [7.65, 6.94, 0.61], "O84": [4.81, 5.13, 5.15], "Zn93": [7.75, 6.57, 3.86], "Zn96": [7.01, 2.66, 7.82], "Zn99": [2.8, 3.97, 5.73], "Zn100": [5.9, 0.97, 5.27], "Zn103": [7.7, 5.63, 8.77]}}, {"charge": "+1", "unpaired_electrons": 0, "carriers": "on or beside the defect", "lowest_of_the_charges_tried_at_fermi_levels": "above 1.60 eV", "formation_energy_in_r2scan_ev": 0.92, "correction_included_in_hse06_ev": 0.23, "bonds_of_the_added_Te": "O at 1.88, O at 2.06, O at 2.14, O at 2.15, O at 2.22 Å", "unpaired_electrons_tried_in_either_method": [0, 2], "starts": {"HSE06": 1, "r²SCAN": 30}, "largest_force_ev_per_angstrom": 0.036, "relaxed_positions_of_atoms_that_moved_over_0.15_angstrom": {"Ga1": [2.06, 8.17, 1.11], "Ga11": [5.08, 7.61, 2.0], "In23": [10.79, 9.77, 3.15], "In24": [7.25, 9.71, 2.74], "In29": [6.73, 4.92, 0.99], "O34": [6.0, 9.03, 1.35], "O46": [8.96, 8.53, 2.59], "O54": [5.0, 6.0, 1.12], "O62": [0.85, 8.01, 2.5], "O68": [3.39, 8.1, 2.35], "O70": [6.22, 2.43, 3.99], "O75": [5.92, 7.53, 3.67], "O77": [1.3, 11.38, 3.44], "O79": [10.22, 5.62, 1.22], "O82": [7.77, 6.96, 0.67], "O84": [4.58, 5.11, 4.82], "O86": [7.08, 4.88, 3.04], "Zn93": [7.74, 6.39, 3.97], "Zn96": [7.05, 2.7, 7.87], "Zn100": [5.92, 0.98, 5.28], "Zn104": [2.23, 7.0, 3.71], "Te105": [9.56, 7.52, 0.79]}}, {"charge": "0", "unpaired_electrons": 1, "carriers": "on or beside the defect", "formation_energy_in_r2scan_ev": 3.57, "bonds_of_the_added_Te": "O at 1.92, O at 2.09, O at 2.16 Å", "atoms_with_most_spin": [{"atom": "Te105", "spin": 0.51}, {"atom": "O79", "spin": 0.1, "from_the_added_atom_angstrom": 2.2, "bonds": "Ga at 1.85, Te at 2.16, In at 2.20 Å"}], "other_minima": [{"uncorrected_energy_over_this_in_hse06_ev": -0.31, "unpaired_electrons": 1, "carriers": "some spread over the cell"}], "unpaired_electrons_tried_in_either_method": [1], "starts": {"HSE06": 2, "r²SCAN": 18}, "largest_force_ev_per_angstrom": 0.03, "relaxed_positions_of_atoms_that_moved_over_0.15_angstrom": {"Ga11": [5.03, 7.65, 1.98], "In23": [10.76, 9.84, 3.14], "O34": [5.94, 9.09, 1.35], "O39": [4.82, 8.36, 10.22], "O46": [8.88, 8.76, 2.7], "O50": [9.92, 6.54, 9.5], "O55": [8.96, 9.33, 10.3], "O62": [0.75, 8.04, 2.43], "O68": [3.32, 8.12, 2.35], "O75": [5.89, 7.57, 3.65], "O77": [1.3, 11.4, 3.45], "O82": [7.61, 6.95, 0.7], "O86": [7.04, 4.89, 3.01], "Zn93": [7.73, 6.36, 3.97], "Zn104": [2.22, 6.98, 3.71], "Te105": [9.41, 7.33, 1.25]}}]}